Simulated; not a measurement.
{"formula": "HfVPd14", "space_group": "P4/mmm", "property": "Bader charges", "method": {"name": "r²SCAN, with Bader's analysis of the density", "program": "our DFT code", "known_error": "In our tests on over 100 crystals, our DFT code's and VASP's mean charges of an element differed by 0.01 e in the median, and by about 0.3 e at most, in perchlorates, where our DFT code's match a calculation with all the electrons."}, "notes": ["Sites are numbered by element in the order of the structure's list, and are given only where an element's atoms differ by 0.05 e or more.", "A Bader charge is not an oxidation state: in a salt it's usually smaller, and in an alloy it also counts how the atoms share the space.", "Our own script averages the atoms' charges, and gives any maximum of the density on a bond between two like atoms of a non-metal or metalloid to those atoms.", "Electrons between the atoms, as in an electride, count as an atom's unless the density has a maximum there.", "The values leave out spin–orbit coupling.", "The remaining notes are on the crystal's structure and ground state.", "r²SCAN can give a metal moments that are too large, or that the real one lacks, and can choose the wrong order."], "structure": {"cell": {"a": 5.54, "c": 7.86}, "sites": [["Hf", "1a", 0, 0, 0], ["V", "1c", 0.5, 0.5, 0], ["Pd", "1b", 0, 0, 0.5], ["Pd", "1d", 0.5, 0.5, 0.5], ["Pd", "2e", 0, 0.5, 0.5], ["Pd", "2f", 0, 0.5, 0], ["Pd", "8r", 0.2524, 0.2524, 0.2447]], "relaxed_in": "r²SCAN", "starting_structure": "a calculated one from the Alexandria database"}, "values": {"mean_charges_e": {"Hf": 1.87, "V": 1.31, "Pd": -0.23}, "charges_of_unlike_sites_e": {"Pd1": -0.05, "Pd2": -0.05, "Pd3": -0.06, "Pd4": -0.42, "Pd5": -0.27}, "mean_basin_volumes_Å3": {"Hf": 11.8, "V": 10.1, "Pd": 15.7}}, "ground_state": {"method": "r²SCAN", "program": "our DFT code", "energy_above_hull_meV_per_atom": 29, "magnetic_order": "ferromagnetic"}, "run_times": {"this_property": ["Our DFT code, r²SCAN single point with Bader charges (16 atoms, 864 k-points, spin-polarised): 4.0 min on 16 vCPUs (Intel Xeon)."]}}